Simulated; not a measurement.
{"formula": "HfNi9Sn2", "space_group": "P4/mmm", "property": "Bader charges", "method": {"name": "r²SCAN, with Bader's analysis of the density", "program": "our DFT code", "known_error": "In our tests on over 100 crystals, our DFT code's and VASP's mean charges of an element differed by 0.01 e in the median, and by about 0.3 e at most, in perchlorates, where our DFT code's match a calculation with all the electrons."}, "notes": ["Sites are numbered by element in the order of the structure's list, and are given only where an element's atoms differ by 0.05 e or more.", "A Bader charge is not an oxidation state: in a salt it's usually smaller, and in an alloy it also counts how the atoms share the space.", "Our own script averages the atoms' charges, and gives any maximum of the density on a bond between two like atoms of a non-metal or metalloid to those atoms.", "Electrons between the atoms, as in an electride, count as an atom's unless the density has a maximum there.", "The values leave out spin–orbit coupling."], "structure": {"cell": {"a": 3.698, "c": 11.017}, "sites": [["Hf", "1a", 0, 0, 0], ["Ni", "1c", 0.5, 0.5, 0], ["Ni", "2e", 0, 0.5, 0.5], ["Ni", "2h", 0.5, 0.5, 0.3347], ["Ni", "4i", 0, 0.5, 0.1664], ["Sn", "2g", 0, 0, 0.3331]], "relaxed_in": "r²SCAN", "starting_structure": "a calculated one from the Alexandria database"}, "values": {"mean_charges_e": {"Hf": 1.59, "Ni": -0.3, "Sn": 0.57}, "charges_of_unlike_sites_e": {"Ni1": -0.49, "Ni2": -0.19, "Ni3": -0.2, "Ni4": -0.37}, "mean_basin_volumes_Å3": {"Hf": 11.9, "Ni": 12.1, "Sn": 14.8}}, "ground_state": {"method": "r²SCAN", "program": "our DFT code", "energy_above_hull_meV_per_atom": 5, "magnetic_order": "none"}, "run_times": {"this_property": ["Our DFT code, r²SCAN single point with Bader charges (12 atoms, 588 k-points): 53 s on 4 vCPUs (AMD EPYC)."]}}